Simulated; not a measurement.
{"formula": "C26H28N6O4S2", "space_group": "P-1", "property": "electric field gradients and quadrupole couplings", "method": {"name": "r²SCAN+rVV10", "program": "dft", "known_error": "In our tests on 74 crystals, 83 quadrupole couplings of various elements lay typically 10% from the measured ones, and within 25% four times in five, though small ones can be far off."}, "notes": ["The gradients are for atoms at rest. Vzz is the tensor's principal value of largest size. A coupling is the size of eQVzz/h, for the isotope's tabulated quadrupole moment Q (Stone, IAEA, INDC(NDS)-0833, 2021). A site's number counts its element's sites in the structure's order.", "Our tests had no ²H, and no ¹⁴N in a molecule. Where water or a CH₃, NH₃ or NH₄ group turns, a measured coupling is an average, and can be far smaller.", "The remaining notes are on the crystal's structure and ground state.", "In a crystal of molecules, the gap in r²SCAN+rVV10 was typically 35 to 45% narrower than by G₀W₀ in our tests."], "values": {"sites": {"C1": {"Vzz_1e21_V_per_m2": 2.56, "asymmetry": 0.46}, "C2": {"Vzz_1e21_V_per_m2": 3.36, "asymmetry": 0.09}, "C3": {"Vzz_1e21_V_per_m2": 3.03, "asymmetry": 0.42}, "C4": {"Vzz_1e21_V_per_m2": 2.93, "asymmetry": 0.07}, "C5": {"Vzz_1e21_V_per_m2": 2.18, "asymmetry": 0.14}, "C6": {"Vzz_1e21_V_per_m2": 3.2, "asymmetry": 0.58}, "C7": {"Vzz_1e21_V_per_m2": 2.97, "asymmetry": 0.5}, "C8": {"Vzz_1e21_V_per_m2": 3.05, "asymmetry": 0.6}, "C9": {"Vzz_1e21_V_per_m2": 3.18, "asymmetry": 0.58}, "C10": {"Vzz_1e21_V_per_m2": 2.43, "asymmetry": 0.34}, "C11": {"Vzz_1e21_V_per_m2": 2.43, "asymmetry": 0.3}, "C12": {"Vzz_1e21_V_per_m2": 2.16, "asymmetry": 0.04}, "C13": {"Vzz_1e21_V_per_m2": -3.32, "asymmetry": 0.45}, "H1": {"Vzz_1e21_V_per_m2": 2.87, "asymmetry": 0.04, "isotope": "2H", "quadrupole_coupling_size_MHz": 0.198, "highest_NQR_line_MHz": 0.15}, "H2": {"Vzz_1e21_V_per_m2": 2.65, "asymmetry": 0.02, "isotope": "2H", "quadrupole_coupling_size_MHz": 0.183, "highest_NQR_line_MHz": 0.138}, "H3": {"Vzz_1e21_V_per_m2": 2.78, "asymmetry": 0.04, "isotope": "2H", "quadrupole_coupling_size_MHz": 0.192, "highest_NQR_line_MHz": 0.146}, "H4": {"Vzz_1e21_V_per_m2": 2.79, "asymmetry": 0.07, "isotope": "2H", "quadrupole_coupling_size_MHz": 0.193, "highest_NQR_line_MHz": 0.148}, "H5": {"Vzz_1e21_V_per_m2": 2.71, "asymmetry": 0.09, "isotope": "2H", "quadrupole_coupling_size_MHz": 0.188, "highest_NQR_line_MHz": 0.145}, "H6": {"Vzz_1e21_V_per_m2": 2.85, "asymmetry": 0.04, "isotope": "2H", "quadrupole_coupling_size_MHz": 0.197, "highest_NQR_line_MHz": 0.15}, "H7": {"Vzz_1e21_V_per_m2": 2.67, "asymmetry": 0.02, "isotope": "2H", "quadrupole_coupling_size_MHz": 0.184, "highest_NQR_line_MHz": 0.139}, "H8": {"Vzz_1e21_V_per_m2": 2.69, "asymmetry": 0.02, "isotope": "2H", "quadrupole_coupling_size_MHz": 0.186, "highest_NQR_line_MHz": 0.141}, "H9": {"Vzz_1e21_V_per_m2": 2.83, "asymmetry": 0.07, "isotope": "2H", "quadrupole_coupling_size_MHz": 0.195, "highest_NQR_line_MHz": 0.15}, "H10": {"Vzz_1e21_V_per_m2": 2.82, "asymmetry": 0.23, "isotope": "2H", "quadrupole_coupling_size_MHz": 0.195, "highest_NQR_line_MHz": 0.157}, "H11": {"Vzz_1e21_V_per_m2": 2.95, "asymmetry": 0.05, "isotope": "2H", "quadrupole_coupling_size_MHz": 0.204, "highest_NQR_line_MHz": 0.155}, "H12": {"Vzz_1e21_V_per_m2": 2.83, "asymmetry": 0.08, "isotope": "2H", "quadrupole_coupling_size_MHz": 0.196, "highest_NQR_line_MHz": 0.151}, "H13": {"Vzz_1e21_V_per_m2": 2.75, "asymmetry": 0.04, "isotope": "2H", "quadrupole_coupling_size_MHz": 0.19, "highest_NQR_line_MHz": 0.144}, "H14": {"Vzz_1e21_V_per_m2": 2.75, "asymmetry": 0.03, "isotope": "2H", "quadrupole_coupling_size_MHz": 0.19, "highest_NQR_line_MHz": 0.144}, "O1": {"Vzz_1e21_V_per_m2": -15.8, "asymmetry": 0.11, "isotope": "17O", "quadrupole_coupling_size_MHz": 9.8, "highest_NQR_line_MHz": 2.93}, "O2": {"Vzz_1e21_V_per_m2": 16.4, "asymmetry": 0.16, "isotope": "17O", "quadrupole_coupling_size_MHz": 10.2, "highest_NQR_line_MHz": 3.03}, "N1": {"Vzz_1e21_V_per_m2": -9.19, "asymmetry": 0.25, "Vzz_axis": "at 58° to its shortest bond (to C)", "isotope": "14N", "quadrupole_coupling_size_MHz": 4.54, "highest_NQR_line_MHz": 3.69}, "N2": {"Vzz_1e21_V_per_m2": -9.88, "asymmetry": 0.3, "Vzz_axis": "at 58° to its shortest bond (to C)", "isotope": "14N", "quadrupole_coupling_size_MHz": 4.88, "highest_NQR_line_MHz": 4.03}, "N3": {"Vzz_1e21_V_per_m2": -6.28, "asymmetry": 0.48, "Vzz_axis": "at 88° to the line to its nearest atom, an H", "isotope": "14N", "quadrupole_coupling_size_MHz": 3.1, "highest_NQR_line_MHz": 2.7}, "S": {"Vzz_1e21_V_per_m2": -19.8, "asymmetry": 0.33, "isotope": "33S", "quadrupole_coupling_size_MHz": 33.3, "highest_NQR_line_MHz": 17.0}}}, "structure": {"cell": {"a": 7.28, "b": 8.85, "c": 10.057, "alpha": 89.62, "beta": 73.5, "gamma": 78.5}, "sites": [["C", "2i", 0.0114, 0.4761, 0.0684], ["C", "2i", 0.056, 0.4043, 0.3236], ["C", "2i", 0.1168, 0.6102, 0.7036], ["C", "2i", 0.1395, 0.5741, 0.8335], ["C", "2i", 0.175, 0.0507, 0.1122], ["C", "2i", 0.2013, 0.4483, 0.2175], ["C", "2i", 0.2042, 0.1975, 0.6703], ["C", "2i", 0.2147, 0.0521, 0.482], ["C", "2i", 0.2745, 0.6545, 0.5879], ["C", "2i", 0.3619, 0.2594, 0.5974], ["C", "2i", 0.3711, 0.1073, 0.3992], ["C", "2i", 0.3956, 0.7759, 0.1434], ["C", "2i", 0.4485, 0.2138, 0.4572], ["H", "2i", 0.0761, 0.3818, 0.4249], ["H", "2i", 0.0847, 0.051, 0.2195], ["H", "2i", 0.0898, 0.1187, 0.051], ["H", "2i", 0.134, 0.2326, 0.7794], ["H", "2i", 0.1547, 0.9682, 0.4379], ["H", "2i", 0.2723, 0.5797, 0.8598], ["H", "2i", 0.3087, 0.0927, 0.1047], ["H", "2i", 0.3079, 0.7687, 0.2504], ["H", "2i", 0.3392, 0.4567, 0.2352], ["H", "2i", 0.3575, 0.7696, 0.7314], ["H", "2i", 0.4167, 0.34, 0.6479], ["H", "2i", 0.4352, 0.0686, 0.2912], ["H", "2i", 0.4684, 0.6607, 0.0969], ["H", "2i", 0.5023, 0.8484, 0.1378], ["O", "2i", 0.2886, 0.6213, 0.4668], ["O", "2i", 0.3655, 0.8566, 0.8956], ["N", "2i", 0.1289, 0.0953, 0.6164], ["N", "2i", 0.1813, 0.4843, 0.0929], ["N", "2i", 0.3947, 0.7322, 0.629], ["S", "2i", 0.2357, 0.8555, 0.0428]], "relaxed_in": "r²SCAN+rVV10", "starting_structure": "a measured one from the Crystallography Open Database"}, "ground_state": {"method": "r²SCAN+rVV10", "program": "dft", "energy_above_hull_meV_per_atom": 217, "magnetic_order": "none"}, "notes_on_the_results": {"notes": ["By Löwdin's projections, N1's p orbital along the axis of Vzz holds 1.61 electrons, and the two across it 1.15 each on average; N2's p orbital along the axis of Vzz holds 1.62 electrons, and the two across it 1.14 each on average; N3's p orbital along the axis of Vzz holds 1.56 electrons, and the two across it 1.25 each on average. These counts move charge from anions to cations, so they compare only between sites with like neighbours, and to about 0.03 electron. In our tests such counts followed large changes of a gradient, but not always those of about 10%."]}, "run_times": {"this_property": ["r²SCAN+rVV10 single point with electric field gradients (66 atoms, 75 k-points): 33 s on 16 vCPUs (Intel Xeon).", "r²SCAN+rVV10 single point (66 atoms, 75 k-points): 41 s on 16 vCPUs (AMD EPYC).", "Together these used 20 vCPU-minutes."]}}